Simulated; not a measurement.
{"formula": "Co4Ir3", "space_group": "I4/mmm", "property": "orbital make-up of the electronic states", "method": {"name": "r²SCAN, with Löwdin's projections of the states", "program": "our DFT code", "known_error": "In our tests on 61 crystals, our DFT code and VASP agreed within 0.05 eV on a centre and 1 point on a share nine times in ten, but another choice of orbitals often changes a share by 10 to 60% of itself, and typically moves a centre by 0.1 eV, or by 0.3 for an early metal's d and 0.7 for a metal's p."}, "notes": ["Our DFT code projects the states on free atoms' orbitals, made orthogonal by Löwdin's method, and our own script averages over energy, so counts and shares are approximate.", "A shell's centre is the mean energy of the middle 80% of its filled states, over all its element's atoms, and its marks are the means around their 10% and 90% points. Its count includes its share of the bonds, so a formally empty shell has one too.", "Energies are from the Fermi level, and states are counted down to −12 eV. A shell may have gaps between its marks, so its centre is a mean and needn't be a level. Weight in a distant band can pull a mark far out, and the centre too.", "Densities of states are of both spins, and are converged to about 5%, except beside narrow peaks and in dips. Those at the Fermi level are averaged over about 0.1 eV, so beside a steep edge they take in its tail.", "The rest of the states lies in shells that aren't named, such as most elements' outer s, or in no orbital, as between the atoms. Most metals' empty p shells aren't projected on, so their neighbours' counts and shares take in part of that weight.", "These states are calculated without spin–orbit coupling, which would split Ir 5d.", "The remaining notes are on the crystal's structure and ground state.", "r²SCAN puts the magnetic metals Cr, Fe and Co too low in energy beside many of their compounds, so one that has been made can seem unstable, most of all where that element is among its competing phases.", "The magnetic orders were compared without spin–orbit coupling, which is strong on Ir, and can change which is lowest.", "r²SCAN can give a metal moments that are too large, or that the real one lacks, and can choose the wrong order."], "values": {"filled_shells": {"Co 3d": {"electrons_per_atom": 7.6, "centre_eV": -3.22, "lower_mark_eV": -5.4, "upper_mark_eV": -1.0}, "Ir 5d": {"electrons_per_atom": 8.0, "centre_eV": -3.67, "lower_mark_eV": -6.4, "upper_mark_eV": -0.9}}, "states_at_the_fermi_level_per_eV_per_atom": 0.97, "mean_states_per_eV_per_atom_in_ranges_from_the_fermi_level": {"−1.5 to 0 eV": 0.94, "−0.3 to 0 eV": 0.9, "0 to 0.3 eV": 1.01, "0 to 1.5 eV": 1.16}, "shares_at_the_fermi_level_percent": {"Co 3d": 57, "Ir 5d": 36, "the rest": 8}, "states_at_the_fermi_level_per_eV_per_atom_of_its_element": {"Co 3d": 0.96, "Ir 5d": 0.81}}, "structure": {"cell": {"a": 2.758, "c": 23.061}, "sites": [["Co", "4e", 0, 0, 0.1347], ["Co", "4e", 0, 0, 0.4264], ["Ir", "2a", 0, 0, 0], ["Ir", "4e", 0, 0, 0.2909]], "relaxed_in": "r²SCAN", "starting_structure": "a calculated one from the Alexandria database"}, "ground_state": {"method": "r²SCAN", "program": "our DFT code", "energy_above_hull_meV_per_atom": 57, "magnetic_order": "antiferromagnetic"}, "notes_on_the_results": {"notes": ["Within 1.5 eV of the Fermi level the density of states, per eV and atom and averaged over about 0.1 eV, is highest (1.60) at +1.10 eV. Within 1.5 eV of the Fermi level it is lowest (0.48) at the upper end of that range."]}, "run_times": {"this_property": ["Our DFT code, r²SCAN single point with density of states (14 atoms, 507 k-points, 1,728-point k-mesh for the density of states, spin-polarised): 49 s on 16 vCPUs (AMD EPYC)."]}}